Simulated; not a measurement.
{"material": "amorphous Ta₆₈Hf₃₂ oxide", "nominal_atomic_percent": {"Hf": 9.58, "O": 70.06, "Ta": 20.36}, "how_its_cells_were_made": "The learned potential PET-MAD-S 1.6 cooled 6 melts of about 98 atoms (starting temperature 4300 to 4500 K) at 95 to 99 K/ps, with its pressure corrected to DFT's, to 45% of their starting temperature, and then to 300 K in a few ps. VASP, in r²SCAN+rVV10 without spin, then relaxed each glass's atoms and volume at 0 K. Springs kept the hot anions from pairing. So fast a quench leaves more disorder than a real glass has, and the composition may really crystallise or unmix.", "cell": "Number 2 of 6. One cell's values scatter about the glass's.", "atoms_in_the_cell": {"Hf": 9, "O": 68, "Ta": 20}, "structure": {"method": "A learned potential's quench, last relaxed in r²SCAN+rVV10 by our DFT code.", "cubic_cell_side_angstrom": 11.089, "positions_angstrom": {"Hf": [[6.36, 10.13, 6.15], [10.06, 5.46, 1.36], [8.02, 2.08, 7.5], [7.62, 6.62, 7.66], [4.37, 7.6, 7.16], [10.82, 3.75, 8.86], [0.22, 1.77, 6.04], [10.24, 4.97, 5.76], [5.44, 5.57, 0.85]], "O": [[4.41, 9.21, 5.9], [8.87, 6.35, 6.24], [2.99, 10.96, 8.16], [8.31, 9.44, 5.72], [4.57, 6.69, 10.41], [8.88, 9.61, 11.05], [0.64, 3.64, 5.09], [0.74, 2.1, 8.16], [4.61, 0.44, 5.97], [9.25, 7.19, 0.82], [9.29, 9.87, 8.2], [10.94, 3.81, 2.23], [4.62, 1.93, 0.09], [2.01, 1.31, 10.45], [9.17, 2.46, 9.19], [6.61, 2.61, 9.12], [6.38, 8.16, 7.05], [6.78, 0.23, 1.45], [6.14, 5.02, 4.41], [2.38, 1.49, 6.05], [8.63, 7.46, 9.12], [3.88, 6.29, 5.58], [4.45, 4.11, 9.69], [1.47, 4.32, 9.79], [9.55, 0.93, 6.92], [0.79, 6.31, 1.14], [0.78, 10.85, 7.0], [6.83, 10.96, 4.4], [5.56, 5.86, 7.74], [5.62, 3.86, 2.05], [0.88, 6.29, 5.68], [8.79, 3.92, 4.71], [7.27, 2.09, 3.18], [10.39, 0.19, 4.92], [10.72, 9.13, 3.42], [0.3, 10.23, 9.76], [4.38, 6.4, 2.65], [1.62, 10.95, 1.8], [6.62, 6.95, 1.54], [2.38, 5.01, 3.3], [7.68, 4.52, 8.09], [9.76, 0.4, 2.47], [10.33, 6.21, 3.62], [0.93, 1.58, 3.88], [6.11, 2.86, 6.53], [8.28, 4.82, 2.1], [4.25, 8.76, 8.83], [7.01, 0.39, 7.38], [3.81, 10.41, 0.14], [7.52, 2.53, 0.58], [10.92, 8.42, 6.16], [6.81, 5.05, 10.57], [1.9, 7.64, 3.48], [3.93, 3.31, 4.45], [4.39, 1.03, 2.44], [2.71, 6.38, 8.3], [6.27, 8.91, 10.97], [0.27, 7.75, 9.02], [7.99, 9.25, 2.64], [3.03, 8.03, 0.79], [2.31, 2.54, 1.82], [11.07, 5.41, 7.75], [3.86, 3.48, 7.39], [1.86, 10.28, 4.61], [9.94, 3.31, 6.91], [9.74, 4.49, 10.61], [2.33, 8.51, 6.91], [3.21, 5.21, 0.73]], "Ta": [[1.38, 0.41, 8.91], [9.85, 8.9, 9.62], [9.87, 10.09, 6.38], [7.45, 3.96, 3.48], [7.96, 3.59, 10.29], [0.24, 7.6, 4.32], [2.8, 10.42, 6.21], [4.26, 5.25, 4.15], [7.9, 0.08, 2.9], [3.05, 5.25, 9.91], [0.38, 10.91, 3.22], [5.66, 3.98, 8.11], [7.78, 8.35, 1.03], [3.03, 0.92, 0.95], [2.44, 6.69, 1.9], [4.11, 2.28, 5.99], [1.07, 7.13, 7.47], [4.46, 8.73, 10.64], [5.76, 1.93, 1.51], [1.33, 3.36, 3.18]]}}, "density": {"method": "The volume that VASP's r²SCAN+rVV10 gave after the learned potential's quench.", "known_error": "It was 4% from the measured density (root mean square) in 45 oxide glasses and dense films.", "g_per_cm3": 7.69}, "thermal_conductivity": {"method": "Calculated by the harmonic theory of Allen and Feldman, in r²SCAN+rVV10 without spin, by our plane-wave PAW DFT code. That relaxed the cell's atoms again at its volume, to 0.003 eV/Å, and found its force constants by perturbation theory, at 500 eV and Γ. They were interpolated to 4×4×4 wavevectors, with the long-ranged forces of the Born charges. A mode's diffusivity sums its couplings to the others by the heat flux, and we gave that sum's delta function a Gaussian's standard deviation of 1.1 meV, which is four spacings of the lower half of the modes. The modes have Bose–Einstein statistics, and the structure is frozen at every temperature. Anharmonicity, the long free paths of sound waves, any electrons' heat and a film's interfaces are left out.", "known_error": "It usually reads low, and it failed its check on films. For about 55 bulk oxide glasses at room temperature, it gave a median 0.8 of the measured value, and 0.65 to 1.1 for eight in ten. About a quarter of those were measured as diffusivities, which we multiplied by our own heat capacities. For 19 oxide and nitride films the median was 0.8 too, but that range was 0.5 to 1.6, and it predicted the changes between one laboratory's films no better than assuming none. In–Zn and In–Ga–Zn oxides read 0.45 to 0.75, and no oxide of Hf or Zr could be checked. Other temperatures are nearly unchecked, and the cold values can be much lower still, as Si₃N₄'s was at 100 K.", "at_300_k_w_per_m_k": 0.641, "along_x_y_and_z_at_300_k_w_per_m_k": [0.678, 0.699, 0.545], "by_temperature_w_per_m_k": {"100 K": 0.33, "150 K": 0.444, "200 K": 0.529, "250 K": 0.593, "300 K": 0.641, "400 K": 0.705, "500 K": 0.742, "600 K": 0.766}}, "dielectric_response": {"method": "Perturbation theory in r²SCAN+rVV10 by our DFT code, on a shifted 2×2×2 mesh, with the ions' part from the harmonic modes at Γ. One soft mode can dominate that part in a cell.", "known_error": "These weren't themselves checked against measurements. In 356 oxide cells both constants were a median 2% above those of a method in VASP, whose static constant erred by about 25% against measured oxides. That one was 1.6 to 1.8 times too high for five of nine films with much La or Zr, and only 0.4 to 0.6 of the four highest measured constants, those of Nb₂O₅, SrTa₂O₆, LaLuO₃ and a bismuth borate.", "electronic_dielectric_constant": 4.09, "static_dielectric_constant": 16.3, "mean_born_charges_e": {"Hf": 5.22, "O": -2.42, "Ta": 5.88}}, "run_times": ["r²SCAN+rVV10 relaxation, perturbation theory with a field and Allen–Feldman sums in our DFT code (97 atoms): 702 s on 16 vCPUs (AMD EPYC)."]}